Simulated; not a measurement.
{"material": "Au₂Pb on AlGaN₂(10-10)", "family": "contacts to nitride semiconductors", "design": {"semiconductor": "AlGaN2", "face": "(10-10)", "contact": "Au2Pb"}, "name": "Au₂Pb on AlGaN₂(10-10)", "semiconductor": "AlGaN2", "semiconductor_face": "(10-10)", "contact": "Au2Pb", "contact_structure": "relaxed from COD 1510457", "contact_space_group": "Fd-3m", "spin": "none, so any magnetic order is left out", "terminating_element": null, "segregated_element": null, "method": "Periodic cells of alternating semiconductor and contact, each with two interfaces and its own orientation of the contact, which takes the strain. The learned potential PET-MAD chose each cell's endings and arrangement. Our DFT code then relaxed all but the semiconductor's middle in r²SCAN (PAW, 480 eV). A barrier joins r²SCAN's Fermi level to the bulk's HSE06 band edges through the electrostatic potential in that middle, with spin–orbit coupling in the valence edge. It is the named face's, and the interface energy is the mean of that face's and the opposite one's. The interface energy is against the bulk semiconductor and the strained contact, whose strain energy is the learned potential's, at the chemical potentials given, which are in the middle of any range that is left free, and against the pure element for any added atoms. That with no reservoir has each cell at the potentials that favour it least, of those that the two crystals allow with the difference between the two mixed elements held as given. A relaxation has settled once its forces are under 0.12 eV/Å and the next step promises under 0.03 eV, or once they are under 0.35 eV/Å and two steps have gained under 0.03 eV.", "check_against_measurements": {"summary": "This method failed its comparison with measurements on such contacts. Against published electron barriers of 13 contacts on GaN and AlN, it was 1.16 eV off (root mean square), though studies of n-type and p-type layers differ by more than that among themselves. Within one study, the difference between two contacts was 1.00 eV off, which is worse than the 0.42 eV of predicting none. AlGaN₂, BN, most compounds and interface energies are unchecked. That comparison came before the search was made to favour stoichiometric faces, and a rerun of most of its cases was still worse than predicting none. The calculated gaps of GaN and AlN are 3.15 and 5.61 eV, against a measured 3.43 (Liu et al., MRS Proceedings) and 6.02 (Physical Review B 82, 075208, 2010). So these values are this method's, and aren't known to be a real contact's.", "properties": {}}, "notes": ["with one cell, the barrier is that of the arrangement found, and another search could give a different one", "this face is nonpolar, but the ordered crystal's two sides differ, so the barrier is one side's, and is rough, as the potential's slope in the semiconductor's middle is followed in a straight line to the face", "every interface is clean and at 0 K; the search lets the outer 3 to 4 Å of each crystal mix, which for a reactive metal can take up most or all of the contact, as that may be only 11 Å thick", "the search is short and can miss the lowest arrangement, and the barriers have no image lowering or band bending", "the k-mesh is shifted to leave out the zone's centre, so states at a band's very edge aren't sampled; a negative barrier means that the Fermi level lies in the band, and its size is rough", "VASP supplied the band edges' small steps from the k-mesh to the true extrema, and the spin–orbit shift", "the two mixed elements' chemical potentials differ as the energies of formation of AlN and GaN do, or as nearly as the contact allows", "in choosing the cells, any more or less N than a stoichiometric face has was priced at whichever end of the semiconductor's range of chemical potentials favours it least", "AlGaN₂ is an ordered crystal, which stands for the alloy with equal parts"], "caution": "Some of these results are doubtful; see the notes after them.", "electron_barrier_eV": 1.99, "hole_barrier_eV": 2.19, "hse06_band_gap_eV": 4.18, "interface_energy_J_per_m2": 1.5, "interface_energy_with_no_reservoir_J_per_m2": 1.58, "values_are": "means over the cells", "cells_without_a_result": 0, "barrier_standard_error_eV": 0.27, "barrier_standard_error_is": "from the 0.27 eV by which such a contact's cells usually scatter", "chemical_potentials_against_the_elements_eV": {"Al": -2.6, "Ga": -0.65, "N": -0.65, "Au": -0.04, "Pb": -0.09}, "cells": [{"contact_face": "(100)", "contact_strains_percent": [6.0, -6.5], "area_angstrom2": 64.1, "formula": "Al36Au23Ga37N72Pb11", "electron_barrier_eV": 1.99, "hole_barrier_eV": 2.19, "interface_energy_J_per_m2": 1.5, "rough_electron_barrier_at_the_opposite_face_eV": 1.77, "k_mesh": [4, 4, 1], "largest_force_eV_per_angstrom": 0.119, "relaxation_settled": true, "thickest_mixed_layer_angstrom": 0.0, "contact_atoms": 34, "contact_atoms_over_3.6_angstrom_from_the_semiconductors": 19, "structure_from_the_learned_potential": {"lattice_angstrom": [[3.145, 5.098, 0.0], [-9.436, 5.098, 0.0], [-2.639, 3.82, 37.12]], "species": ["Pb", "Pb", "Au", "Au", "Au", "Au", "Au", "Pb", "Pb", "Au", "Au", "Ga", "N", "N", "Al", "Al", "N", "N", "Al", "Al", "N", "N", "Ga", "Ga", "Ga", "N", "Ga", "N", "Al", "Al", "N", "N", "N", "Al", "N", "Al", "N", "N", "N", "N", "Ga", "Ga", "Ga", "Ga", "Al", "N", "Al", "N", "Al", "N", "Al", "N", "Ga", "N", "Ga", "N", "Ga", "N", "Ga", "N", "Al", "N", "Al", "N", "Al", "N", "Al", "N", "Ga", "N", "Ga", "N", "Ga", "N", "Ga", "N", "Al", "N", "Al", "N", "Al", "N", "Al", "N", "Ga", "N", "Ga", "N", "Ga", "N", "Ga", "N", "Al", "N", "Al", "N", "Al", "N", "Al", "N", "Ga", "N", "Ga", "N", "Ga", "N", "Ga", "N", "Al", "N", "Al", "N", "Al", "N", "Al", "N", "Ga", "N", "Ga", "N", "Ga", "N", "Ga", "N", "Al", "Al", "Al", "Al", "N", "N", "N", "N", "N", "N", "Ga", "N", "N", "Ga", "Ga", "Ga", "Al", "Al", "N", "Al", "Al", "N", "N", "N", "N", "Ga", "N", "N", "N", "Ga", "Ga", "Ga", "Au", "Pb", "Pb", "Pb", "Au", "Au", "Au", "Au", "Au", "Pb", "Pb", "Au", "Au", "Au", "Au", "Au", "Au", "Pb", "Pb", "Au", "Au", "Au", "Au"], "cartesian_positions_angstrom": [[2.805, 5.168, -16.568], [-2.615, 8.773, -16.321], [-5.267, 7.947, -15.414], [-0.148, 5.424, -15.624], [-2.322, 5.521, -13.826], [-5.048, 5.659, -13.612], [-7.832, 5.614, -13.644], [-0.083, 2.958, -13.783], [-3.392, 2.745, -13.671], [-3.248, 8.158, -13.526], [1.861, 5.284, -13.621], [-6.458, 7.922, -13.214], [-3.151, 8.314, -11.283], [-3.158, 3.209, -11.367], [-3.146, 5.083, -11.337], [-6.293, 5.058, -11.287], [-0.007, 3.226, -11.352], [-6.296, 8.308, -11.33], [-6.282, 10.19, -11.312], [0.05, 5.054, -11.223], [-1.556, 5.684, -10.477], [-4.713, 5.682, -10.438], [-1.57, 7.647, -10.466], [-4.712, 7.632, -10.449], [-1.58, 2.568, -10.482], [-7.865, 5.689, -10.425], [-7.888, 7.641, -10.453], [1.598, 5.705, -10.409], [-4.713, 5.09, -8.602], [-1.572, 5.1, -8.61], [-4.718, 3.2, -8.636], [-4.728, 8.304, -8.631], [-1.575, 3.212, -8.648], [-7.864, 5.094, -8.59], [1.573, 3.211, -8.637], [1.583, 5.102, -8.579], [-3.141, 5.68, -7.725], [-6.288, 5.674, -7.72], [-0.001, 5.681, -7.722], [0.005, 0.587, -7.708], [-3.147, 7.645, -7.72], [-3.144, 2.55, -7.72], [-6.292, 7.639, -7.713], [-0.004, 2.553, -7.719], [-3.144, 5.105, -5.894], [-3.144, 3.21, -5.909], [-0.001, 5.106, -5.892], [-0.002, 3.212, -5.91], [-6.29, 5.104, -5.891], [-3.146, 8.308, -5.909], [0.002, 0.008, -5.886], [-6.293, 8.309, -5.907], [-4.718, 2.55, -4.994], [-1.573, 5.681, -4.994], [-1.573, 2.55, -4.994], [1.573, 5.681, -4.994], [-4.718, 7.647, -4.994], [-4.718, 5.681, -4.994], [1.573, 2.55, -4.994], [-7.864, 5.681, -4.994], [-1.573, 5.109, -3.178], [-1.573, 3.217, -3.178], [1.573, 5.109, -3.178], [1.573, 3.217, -3.178], [-4.718, 5.109, -3.178], [-4.718, 3.217, -3.178], [-7.864, 5.109, -3.178], [-4.718, 8.314, -3.178], [-3.145, 2.55, -2.27], [0.0, 5.681, -2.27], [0.0, 2.55, -2.27], [0.0, 0.584, -2.27], [-3.145, 7.647, -2.27], [-3.145, 5.681, -2.27], [-6.291, 7.647, -2.27], [-6.291, 5.681, -2.27], [0.0, 5.109, -0.454], [0.0, 3.217, -0.454], [0.0, 0.012, -0.454], [-6.291, 8.314, -0.454], [-3.145, 5.109, -0.454], [-3.145, 3.217, -0.454], [-6.291, 5.109, -0.454], [-3.145, 8.314, -0.454], [-1.573, 2.55, 0.454], [1.573, 5.681, 0.454], [1.573, 2.55, 0.454], [-7.864, 5.681, 0.454], [-4.718, 2.55, 0.454], [-1.573, 5.681, 0.454], [-4.718, 7.647, 0.454], [-4.718, 5.681, 0.454], [1.573, 5.109, 2.27], [1.573, 3.217, 2.27], [-7.864, 5.109, 2.27], [-4.718, 8.314, 2.27], [-1.573, 5.109, 2.27], [-1.573, 3.217, 2.27], [-4.718, 5.109, 2.27], [-4.718, 3.217, 2.27], [0.0, 2.55, 3.178], [0.0, 0.584, 3.178], [-6.291, 7.647, 3.178], [-6.291, 5.681, 3.178], [-3.145, 2.55, 3.178], [0.0, 5.681, 3.178], [-3.145, 7.647, 3.178], [-3.145, 5.681, 3.178], [0.0, 0.012, 4.994], [-6.291, 8.314, 4.994], [-6.291, 5.109, 4.994], [-3.145, 8.314, 4.994], [0.0, 5.109, 4.994], [0.0, 3.217, 4.994], [-3.145, 5.109, 4.994], [-3.145, 3.217, 4.994], [1.572, 2.555, 5.898], [-7.862, 5.691, 5.894], [-4.717, 7.646, 5.889], [-4.719, 5.683, 5.902], [-1.574, 2.553, 5.9], [1.573, 5.686, 5.898], [-4.716, 2.553, 5.902], [-1.574, 5.687, 5.898], [-7.858, 5.117, 7.699], [1.574, 5.115, 7.705], [-1.572, 5.116, 7.704], [-4.716, 5.111, 7.715], [-4.715, 8.32, 7.706], [1.57, 3.22, 7.731], [-1.579, 3.22, 7.731], [-4.715, 3.216, 7.737], [0.005, 0.592, 8.6], [0.0, 5.685, 8.606], [-6.278, 7.648, 8.599], [-6.292, 5.692, 8.612], [-3.139, 5.68, 8.615], [-0.009, 2.548, 8.618], [-3.157, 7.642, 8.605], [-3.142, 2.549, 8.641], [-0.011, 5.109, 10.411], [-6.266, 10.236, 10.41], [-6.249, 8.347, 10.435], [-3.13, 5.112, 10.44], [-6.293, 5.139, 10.439], [-3.19, 8.35, 10.437], [-0.035, 3.218, 10.467], [-3.144, 3.222, 10.514], [1.577, 5.67, 11.238], [-7.844, 7.701, 11.269], [-1.556, 5.732, 11.261], [-7.864, 5.784, 11.272], [-4.707, 5.693, 11.257], [-1.623, 7.645, 11.283], [-4.726, 7.6, 11.361], [-1.574, 2.508, 11.445], [1.558, 4.527, 13.122], [-4.432, 5.136, 13.627], [-8.053, 5.446, 13.597], [-1.202, 5.583, 13.625], [-3.029, 8.014, 13.557], [-5.886, 7.647, 13.884], [-1.674, 2.744, 13.926], [1.122, 2.982, 15.248], [-5.643, 6.115, 16.504], [-3.826, 8.483, 16.365], [1.672, 5.809, 16.038], [-3.202, 3.462, 16.093], [-8.323, 6.279, 17.317], [-3.428, 1.506, 18.055], [-6.539, 8.577, 17.628], [-2.938, 5.916, 17.366], [-4.938, 3.999, 18.328], [-5.291, 6.772, 19.694], [-0.655, 3.65, 17.759], [-4.515, 9.751, 19.462], [-0.264, 4.998, 20.471], [-2.377, 6.851, 20.004], [2.236, 5.664, 19.252]]}, "structure_relaxed_in_r2scan": {"lattice_angstrom": [[3.145, 5.098, 0.0], [-9.436, 5.098, 0.0], [-2.565, 3.797, 37.12]], "species": ["Pb", "Pb", "Au", "Au", "Au", "Au", "Au", "Pb", "Pb", "Au", "Au", "Ga", "N", "N", "Al", "Al", "N", "N", "Al", "Al", "N", "N", "Ga", "Ga", "Ga", "N", "Ga", "N", "Al", "Al", "N", "N", "N", "Al", "N", "Al", "N", "N", "N", "N", "Ga", "Ga", "Ga", "Ga", "Al", "N", "Al", "N", "Al", "N", "Al", "N", "Ga", "N", "Ga", "N", "Ga", "N", "Ga", "N", "Al", "N", "Al", "N", "Al", "N", "Al", "N", "Ga", "N", "Ga", "N", "Ga", "N", "Ga", "N", "Al", "N", "Al", "N", "Al", "N", "Al", "N", "Ga", "N", "Ga", "N", "Ga", "N", "Ga", "N", "Al", "N", "Al", "N", "Al", "N", "Al", "N", "Ga", "N", "Ga", "N", "Ga", "N", "Ga", "N", "Al", "N", "Al", "N", "Al", "N", "Al", "N", "Ga", "N", "Ga", "N", "Ga", "N", "Ga", "N", "Al", "Al", "Al", "Al", "N", "N", "N", "N", "N", "N", "Ga", "N", "N", "Ga", "Ga", "Ga", "Al", "Al", "N", "Al", "Al", "N", "N", "N", "N", "Ga", "N", "N", "N", "Ga", "Ga", "Ga", "Au", "Pb", "Pb", "Pb", "Au", "Au", "Au", "Au", "Au", "Pb", "Pb", "Au", "Au", "Au", "Au", "Au", "Au", "Pb", "Pb", "Au", "Au", "Au", "Au"], "cartesian_positions_angstrom": [[2.776, 5.202, -16.506], [-2.677, 8.764, -16.316], [-5.274, 7.91, -15.431], [-0.186, 5.469, -15.673], [-2.338, 5.554, -13.842], [-5.081, 5.646, -13.579], [-7.884, 5.601, -13.638], [-0.073, 3.025, -13.887], [-3.285, 2.687, -13.68], [-3.292, 8.17, -13.492], [1.825, 5.306, -13.589], [-6.454, 7.93, -13.229], [-3.152, 8.328, -11.267], [-3.154, 3.208, -11.362], [-3.143, 5.078, -11.346], [-6.289, 5.07, -11.271], [-0.006, 3.239, -11.371], [-6.291, 8.312, -11.342], [-6.285, 10.209, -11.318], [0.065, 5.064, -11.237], [-1.553, 5.687, -10.474], [-4.7, 5.685, -10.427], [-1.568, 7.65, -10.469], [-4.714, 7.638, -10.45], [-1.565, 2.574, -10.488], [-7.863, 5.699, -10.414], [-7.893, 7.656, -10.465], [1.602, 5.711, -10.384], [-4.711, 5.091, -8.605], [-1.57, 5.104, -8.62], [-4.714, 3.2, -8.629], [-4.728, 8.305, -8.623], [-1.573, 3.216, -8.641], [-7.864, 5.099, -8.597], [1.573, 3.212, -8.632], [1.584, 5.105, -8.581], [-3.14, 5.681, -7.721], [-6.286, 5.675, -7.714], [-0.001, 5.682, -7.715], [0.007, 0.588, -7.7], [-3.146, 7.646, -7.722], [-3.14, 2.55, -7.722], [-6.294, 7.639, -7.717], [-0.003, 2.553, -7.723], [-3.144, 5.106, -5.897], [-3.144, 3.211, -5.905], [-0.002, 5.106, -5.894], [-0.0, 3.212, -5.906], [-6.29, 5.104, -5.894], [-3.146, 8.307, -5.905], [0.002, 0.007, -5.888], [-6.292, 8.308, -5.903], [-4.718, 2.55, -4.994], [-1.573, 5.681, -4.994], [-1.573, 2.55, -4.994], [1.573, 5.681, -4.994], [-4.718, 7.647, -4.994], [-4.718, 5.681, -4.994], [1.573, 2.55, -4.994], [-7.864, 5.681, -4.994], [-1.573, 5.109, -3.178], [-1.573, 3.217, -3.178], [1.573, 5.109, -3.178], [1.573, 3.217, -3.178], [-4.718, 5.109, -3.178], [-4.718, 3.217, -3.178], [-7.864, 5.109, -3.178], [-4.718, 8.314, -3.178], [-3.145, 2.55, -2.27], [0.0, 5.681, -2.27], [0.0, 2.55, -2.27], [0.0, 0.584, -2.27], [-3.145, 7.647, -2.27], [-3.145, 5.681, -2.27], [-6.291, 7.647, -2.27], [-6.291, 5.681, -2.27], [0.0, 5.109, -0.454], [0.0, 3.217, -0.454], [0.0, 0.012, -0.454], [-6.291, 8.314, -0.454], [-3.145, 5.109, -0.454], [-3.145, 3.217, -0.454], [-6.291, 5.109, -0.454], [-3.145, 8.314, -0.454], [-1.573, 2.55, 0.454], [1.573, 5.681, 0.454], [1.573, 2.55, 0.454], [-7.864, 5.681, 0.454], [-4.718, 2.55, 0.454], [-1.573, 5.681, 0.454], [-4.718, 7.647, 0.454], [-4.718, 5.681, 0.454], [1.573, 5.109, 2.27], [1.573, 3.217, 2.27], [-7.864, 5.109, 2.27], [-4.718, 8.314, 2.27], [-1.573, 5.109, 2.27], [-1.573, 3.217, 2.27], [-4.718, 5.109, 2.27], [-4.718, 3.217, 2.27], [0.0, 2.55, 3.178], [0.0, 0.584, 3.178], [-6.291, 7.647, 3.178], [-6.291, 5.681, 3.178], [-3.145, 2.55, 3.178], [0.0, 5.681, 3.178], [-3.145, 7.647, 3.178], [-3.145, 5.681, 3.178], [0.0, 0.012, 4.994], [-6.291, 8.314, 4.994], [-6.291, 5.109, 4.994], [-3.145, 8.314, 4.994], [0.0, 5.109, 4.994], [0.0, 3.217, 4.994], [-3.145, 5.109, 4.994], [-3.145, 3.217, 4.994], [1.572, 2.554, 5.902], [-7.861, 5.691, 5.889], [-4.718, 7.644, 5.892], [-4.718, 5.683, 5.9], [-1.575, 2.552, 5.903], [1.573, 5.688, 5.892], [-4.716, 2.554, 5.907], [-1.574, 5.689, 5.893], [-7.856, 5.119, 7.699], [1.572, 5.118, 7.705], [-1.578, 5.118, 7.706], [-4.718, 5.112, 7.721], [-4.716, 8.32, 7.704], [1.569, 3.222, 7.728], [-1.584, 3.222, 7.727], [-4.718, 3.216, 7.737], [0.008, 0.598, 8.582], [-0.004, 5.693, 8.59], [-6.28, 7.648, 8.603], [-6.293, 5.695, 8.611], [-3.143, 5.685, 8.615], [-0.013, 2.55, 8.618], [-3.159, 7.642, 8.614], [-3.145, 2.552, 8.651], [-0.019, 5.121, 10.405], [-6.267, 10.242, 10.4], [-6.25, 8.35, 10.429], [-3.134, 5.12, 10.453], [-6.294, 5.142, 10.451], [-3.201, 8.35, 10.431], [-0.046, 3.227, 10.456], [-3.143, 3.228, 10.506], [1.576, 5.676, 11.193], [-7.852, 7.714, 11.244], [-1.556, 5.751, 11.26], [-7.869, 5.804, 11.27], [-4.71, 5.687, 11.273], [-1.621, 7.667, 11.303], [-4.736, 7.595, 11.374], [-1.58, 2.502, 11.44], [1.518, 4.534, 13.078], [-4.437, 5.076, 13.712], [-8.097, 5.451, 13.603], [-1.253, 5.543, 13.639], [-3.063, 8.023, 13.494], [-5.832, 7.669, 13.869], [-1.729, 2.7, 13.92], [1.191, 2.947, 15.209], [-5.647, 6.158, 16.478], [-3.655, 8.458, 16.376], [1.628, 5.749, 15.995], [-3.222, 3.465, 16.13], [-8.331, 6.263, 17.245], [-3.44, 1.48, 18.032], [-6.499, 8.6, 17.59], [-2.977, 5.906, 17.418], [-4.875, 4.001, 18.413], [-5.295, 6.836, 19.73], [-0.701, 3.668, 17.69], [-4.518, 9.791, 19.437], [-0.218, 4.969, 20.392], [-2.372, 6.807, 20.047], [2.243, 5.713, 19.182]]}}], "notes_on_the_results": {"notes": ["the search could add or remove atoms at the chemical potentials given, as if from a reservoir, and the interface energy includes what that gained; had the two crystals been their only source, with pure elements left over or the alloy's proportions shifted, the same cells would give 1.58 J/m², or less if those elements reacted in turn", "in cell 1 the thin contact has sheared, changed its structure or lost its order, as most atoms in its middle have left its crystal's sites, and the interface energy includes what that gained"]}, "run_times": ["structure search with the learned potential PET-MAD (179 atoms): 656 s on 16 vCPUs (Intel Xeon).", "r²SCAN relaxation in our DFT code (179 atoms): 218 s on 16 vCPUs (Intel Xeon).", "r²SCAN single point in our DFT code (179 atoms): 1,273 s on 16 vCPUs (Intel Xeon)."]}